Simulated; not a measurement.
{"formula": "TlInTe2", "space_group": "I4/mcm", "property": "sound speeds, the Debye temperature, and rough estimates of the thermal conductivity", "method": {"name": "Christoffel's equation for sound, starting from the crystal as relaxed in BLYP", "program": "dft", "in_general": "The elastic constants, from strained cells in the ground state's own method, give the speeds and the Debye temperature. Cahill's model gives the conductivity of a glass, and Slack's formula a rough one for the crystal, with no scattering calculated and the anharmonicity guessed from Poisson's ratio. In our test on 51 measured crystals, with r²SCAN's elastic constants, Slack's was typically off by a factor of 2.6, either way. The ground state's own program gives the stresses. Our own scripts fit the elastic constants to them, and apply the published formulas."}, "caution": "Some of these results are doubtful; see the notes after them.", "structure": {"cell": {"a": 9.157, "c": 7.56}, "sites": [["Tl", "4a", 0, 0, 0.25], ["In", "4b", 0, 0.5, 0.25], ["Te", "8h", 0.1701, 0.6701, 0]], "relaxed_in": "BLYP", "starting_structure": "a measured one from the Crystallography Open Database"}, "values": {"longitudinal_sound_speed_of_a_polycrystal_in_km/s": null, "shear_sound_speed_of_a_polycrystal_in_km/s": null, "Debye_mean_of_the_sound_speeds_in_km/s": null, "highest_sound_speed_in_any_direction_in_km/s": null, "lowest_sound_speed_in_any_direction_in_km/s": null, "acoustic_impedance_of_a_polycrystal_in_MRayl": null, "Debye_temperature_from_the_elastic_constants_in_K": null, "least_lattice_thermal_conductivity_at_300_K_by_Cahill's_model_in_W/(m_K)": null, "lattice_thermal_conductivity_at_300_K_by_Slack's_formula_in_W/(m_K)": null}, "notes_on_the_results": {"notes": ["Sound, from the elastic constants by the DFT code's BLYP: there are no speeds to give.", "Stiffness: a strain of about 1% moves atoms by up to 0.46 Å, and that cell ends about 4 meV per atom below the relaxed crystal. So the crystal is unstable, or only a small barrier keeps it from a lower structure, and there are no reliable elastic constants. Atoms of the site Tl move furthest, one of them roughly along b, under the strain ε₂ = +1%, ε₅ = −1.5% (x along a and y in the plane of a and b).", "A linear fit to the stresses all the same gives, in GPa, C₁₁ = 7.3, C₁₂ = 1.6, C₁₃ = 5.7, C₃₃ = 40.3, C₄₄ = −0.6, C₆₆ = 6.6 (atoms relaxed under strains of about 1%, x along a and y in the plane of a and b). By those the crystal would be mechanically unstable. These numbers may be far off, and don't count as results.", "That fit includes the lower structure's stress, so its numbers aren't this crystal's."]}, "run_times": {"this_calculation": ["BLYP relaxation in a fixed cell for the elastic constants, 4 runs (8 atoms, 4×4×4 k-mesh): from 28 s (4 steps) to 89 s (13 steps) on 4 vCPUs (Intel Xeon), summing to 3.9 min."]}}